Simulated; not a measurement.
{"film": "amorphous In–Zn oxide (In:Zn = 5:1)", "defect": "one added O", "series": "Added O atoms in amorphous In–Zn oxide (In:Zn = 5:1), from site to site", "method": "Plane-wave PAW DFT in our DFT code, at the one k-point (¼, ¼, ¼) and at the film's own fixed lattice. r²SCAN found the structures, with the middle of a smooth cutoff at 330 eV in the searches and then at 540 eV. HSE06, DD-PBE0 and HISS are single points at those structures, at 510 eV. DD-PBE0 has 1/ε∞ = 0.244 of exact exchange, by the film's calculated ε∞, and HISS is a double range-separated hybrid. An even number of electrons was relaxed without spin, and then tested for a lower magnetic state in r²SCAN, but in the hybrids only at a peroxide's saddles with a narrow gap. \"HSE06, relaxed\" is no single point, but has each structure converged again in HSE06. At each charge DFT relaxed starting structures about the site. Where a first round of those gave a form of the wanted sort, with an even number of electrons, a learned potential proposed more. The lowest form of that sort was taken, which needn't be the lowest in the cell. Where hops were searched, it then settled, step by step, into any lower minimum that it reaches with its charge kept, either over less than 0.2 eV or, if that minimum is no hop away, by a way no higher than its lowest hop. The film wasn't annealed about it. At −2 the added O is an oxide ion like the rest, and is taken to be the one that is left over when all O are matched to the perfect film's sites by the least movement. At 0 two O are bonded, as a peroxide. The first starts lay within about 3.5 Å of the chosen O, and were followed wherever they relaxed to. The charge −1, which has one hole within 4.2 Å of the added O, was searched from their forms. A single hole counts as trapped if two atoms have at least 0.45 of its spin in r²SCAN, by Hirshfeld's moments. r²SCAN tends to spread a hole, and to distort the film too little about it. It may find none where a hybrid would, and the hybrids' single points may bind one too weakly. That, or a missed form, would make the correlation energy U too low. So a hole was also relaxed in HSE06 directly, with the metals pushed back from one O near the defect, and the spin set there. It began from r²SCAN's lowest minimum, or from the form with no hole, and r²SCAN's starts may include its result. In \"HSE06, relaxed\", levels and comparisons between sites take the lower of the two forms, unless that hole went over 4.2 Å away. Where it's over 0.1 eV the lower, those comparisons leave out the other methods' values that involve this charge, as a film's means always do. They leave out those values in every method where HSE06's hole didn't stay at the defect, and r²SCAN's lies over 0.2 eV above one that spread or went elsewhere. A formation energy has the Fermi level at the same method's conduction edge, counts O from ½O₂ at rest, and has Kumagai and Oba's correction for a charge's images. A level (q/q′) is the Fermi level at which those charges' lowest forms tie. Unless they say otherwise, levels are counted from the same method's conduction edge in the perfect cell, with its atoms at rest, so a positive one is in the band. The valence edge is that cell's highest filled level, and a level under it means that the holes would rather be in the band. Two charges' forms may lie at different places, and what is calculated from both then includes the energy of that move. The edges are from a 2×2×2 mesh through Γ. Electrons that spread over more than a quarter of the atoms are the band's, and give no value. Atoms' charges and spins, lengths and harmonic wavenumbers are r²SCAN's, the last with all but the defect's own atoms held. A free energy adds the ideal gases, those atoms' modes and an O₂'s spin states, less the chosen O's three modes for each O of the film that those atoms include or replace, and no other change in the film's vibrations or edges. To see whether the glass itself had relaxed, each of r²SCAN's forms was undone and relaxed, which can miss a gain. A form one hop away wasn't, and may include one. It's the end of a hop that was recorded, and others may end lower. In, Ga and Zn count as bonded to O, F or N within 2.65, 2.35 and 2.5 Å, and to Cl within 0.35 more. Two anions are bonded within 2.1 Å, or 2.3 with Cl. A metal's count of O leaves out an added O₂. Its bond to O is broken or made if it passes that length by 0.15 Å on both sides. Coordinates are in Å from the middle of the defect's anions, or from the O that has most of a lone hole, as are a form's distances to the chosen site and to other forms. The film's change leaves out any atom that is added or taken out, with its bonds.", "film's_making": "The film is modelled by 7 cubic, periodic and stoichiometric cells of 174 atoms, with no surface and no hydrogen of their own. A learned potential cooled each from a melt, at 30 K/ps from 1,900 to 700 K, at no pressure. Most compositions were cooled more slowly, but those like this one then tend to crystallise. 1 more of this film's cells was dropped for beginning to crystallise. r²SCAN relaxed the cells to zero pressure, though a cube keeps a shear stress of about 1 GPa, and aged them: it put a vacancy (neutral, and +2) or a proton at each O, or a hydride beside each metal atom, relaxed, undid that and relaxed again, and kept any form that was over 0.04 eV lower with no O–O or metal–metal bond. A wider search can still find lower ones. A sputtered or ALD film isn't made so, and its structure may differ.", "known_errors": "At 30 sites of ten such defects in three compositions, r²SCAN's search was repeated with up to twice the starts and other random shakes. Of their 55 forms, 51 kept their energy within 0.05 eV. The other four differed by 0.3 to 0.5 eV (20 to 35% of r²SCAN's mean gap), two each way, so a search can miss a lower form. In cells four times as large, relaxed again in r²SCAN at the lower cutoff and with no new search, 55 formation energies moved by 0.13 eV, and 39 levels by 0.12 (root mean squares; both about 9% of that gap). Those of charged added O, of two holes and of two trapped electrons moved by up to 0.5. At the same structures, 16 r²SCAN levels differed in VASP by 0.04 eV, and 47 formation energies by 0.08 (root mean squares; 3 and 6% of that gap). From each method's conduction edge, 27 two-electron levels of added O, and of N, F or Cl in an O's place, lay on average 0.60 eV higher in r²SCAN than in the RPA with G₀W₀'s edge, and 0.42 higher in HSE06 (20 and 14% of G₀W₀'s gap). DD-PBE0's and HISS's differed from the RPA's by 2 and 4% of it (root mean squares).", "lab_check": "No energy or level of this defect in an amorphous film was compared with a measurement, so those and their trends with composition are unchecked. We found no sound measured energy of a peroxide of In, Ga or Zn. In crystals, the enthalpies of making Li₂O₂, SrO₂ and BaO₂ from their metals' oxides and O₂ were compared with measured ones, at 298 K and with r²SCAN's harmonic modes. HSE06's were too high by 0.29 eV for each added O (a root mean square; 49% of their size), which misses our bar of 0.2 eV, DD-PBE0's by 49%, HISS's by 41% and r²SCAN's by 27%. HSE06's changes between metals were off by 17% of the measured changes, within our bar of 50%. HSE06's gap of amorphous InGaZnO₄ is 21% under measured ones, and DD-PBE0's and HISS's are 8 to 9% over.", "cell": {"atoms": "In60 Zn12 O102", "side_Å": 13.24, "film's_density_g/cm³": 6.63}, "site": "cell 6, site 158, an O that was chosen at random, apart from its cell's others", "cell's_gap_eV": {"r²SCAN": 1.03, "HSE06": 2.03, "DD-PBE0": 2.66, "HISS": 2.93, "HSE06, relaxed": 2.12}, "calculated_static_permittivity_in_the_correction": 15.4, "charges": [{"charge": "0", "starting_structures": "51", "it_is": "a peroxide ion", "bonds": ["O–O at 1.481 Å"], "its_anions": [{"atom": "O", "its_metals_(and_how_many_O_each_has)": "In at 2.31 Å (6 O), In at 2.36 Å (6 O), In at 2.42 Å (6 O)", "Bader_charge_e": -0.71}, {"atom": "O", "its_metals_(and_how_many_O_each_has)": "Zn at 2.06 Å (4 O), In at 2.20 Å (6 O), In at 2.39 Å (6 O)", "Bader_charge_e": -0.71}], "from_the_chosen_site_Å": 2.73, "film's_change": {"furthest_move": "Zn by 0.66 Å", "move_over_0.5_Å": "1 Zn, 1 O and 1 In", "bonds_broken": "3 In–O and 1 Zn–O", "bonds_made": "2 In–O"}, "atoms_within_3.5_Å_xyz": "O 0.20 0.66 0.27; O -0.20 -0.66 -0.27; Zn -1.80 -1.44 0.75; In 1.54 -2.00 -0.10; In 1.66 1.33 -1.39; In -1.74 1.90 0.80; O 1.97 -0.75 -1.83; In -0.15 -0.96 -2.64; O -0.70 -1.55 2.26; In 1.92 1.09 1.91; O -2.95 0.10 0.61; O 2.48 -0.93 1.57; O 0.57 3.05 -0.87; O -0.01 1.13 -3.02; O -2.18 -1.17 -2.20; O 0.13 -2.94 -1.71; O -2.41 2.20 -1.11; O -1.22 1.65 2.80", "its_own_atoms'_wavenumbers_cm⁻¹": [860, 486, 379, 337, 307, 236], "highest_filled_Kohn–Sham_level,_where_it's_over_the_valence_edge_and_lies_at_the_defect,_from_the_conduction_edge_eV": {"HSE06, relaxed": -1.96}, "formation_energy_eV": {"r²SCAN": 0.39, "HSE06": 0.45, "DD-PBE0": 0.45, "HISS": 0.14, "HSE06, relaxed": 0.42}, "to_add_for_a_free_energy_eV": {"against": "0.2 bar of O₂"}}, {"charge": "−1", "starting_structures": "16, of which 7 trapped their charge on other atoms", "its_anions": [{"atom": "O", "its_metals_(and_how_many_O_each_has)": "In at 2.25 Å (6 O), In at 2.28 Å (6 O), In at 2.28 Å (6 O), In at 2.33 Å (6 O)", "Bader_charge_e": -1.06, "spin": 0.42}], "atoms_with_at_least_0.1_of_the_hole's_spin": [{"atom": "O", "its_metals_(and_how_many_O_each_has)": "In at 2.25 Å (6 O), In at 2.28 Å (6 O), In at 2.28 Å (6 O), In at 2.33 Å (6 O)", "Bader_charge_e": -1.06, "spin": 0.42, "is_the_defect's_own_atom": true}, {"atom": "O", "its_metals_(and_how_many_O_each_has)": "In at 2.19 Å (7 O), In at 2.21 Å (6 O), In at 2.23 Å (6 O)", "Bader_charge_e": -1.06, "spin": 0.4, "from_the_first_Å": 2.25, "is_the_defect's_own_atom": false}], "from_the_chosen_site_Å": 3.93, "film's_change": {"furthest_move": "O by 1.37 Å", "move_over_0.5_Å": "3 O and 1 Zn", "bonds_broken": "3 In–O and 1 Zn–O", "bonds_made": "2 In–O and 1 Zn–O"}, "atoms_within_3.5_Å_xyz": "O 0.00 0.00 0.00; In -2.19 -0.52 0.02; O -0.72 -1.93 -0.91; In -0.13 0.29 -2.26; In 1.59 1.63 -0.10; In 0.26 -2.06 1.06; O -0.05 2.33 -1.18; O -1.57 -1.34 1.87; O 2.07 0.55 -1.94; O 2.65 0.64 1.43; O -2.27 0.68 -2.02; O -3.08 1.20 0.71", "formation_energy_eV": {"r²SCAN": 0.46, "HSE06": 0.72, "DD-PBE0": 0.43, "HISS": 0.22, "HSE06, relaxed": 0.64}, "of_which_the_images'_correction_in_r²SCAN_eV": 0.11, "the_hole_as_it_relaxed_in_HSE06_directly,_with_that_method's_lengths_and_spins": {"its_anions": [{"atom": "O", "its_metals_(and_how_many_O_each_has)": "In at 2.08 Å (6 O), In at 2.12 Å (6 O), In at 2.24 Å (6 O), In at 2.30 Å (6 O)"}], "atoms_with_at_least_0.1_of_the_hole's_spin": [{"atom": "O", "its_metals_(and_how_many_O_each_has)": "In at 2.23 Å (6 O), In at 2.25 Å (6 O), In at 2.35 Å (6 O), In at 2.41 Å (6 O)", "spin": 0.55, "is_the_defect's_own_atom": false}, {"atom": "O", "its_metals_(and_how_many_O_each_has)": "In at 2.17 Å (7 O), In at 2.17 Å (6 O), In at 2.21 Å (6 O)", "spin": 0.34, "from_the_first_Å": 2.21, "is_the_defect's_own_atom": false}], "from_the_chosen_site_Å": 4.35, "from_the_other_charges'_forms_Å": {"0": 5.2, "−2": 0.1}, "film's_change": {"furthest_move": "O by 1.35 Å", "move_over_0.5_Å": "3 O and 1 Zn", "bonds_broken": "3 In–O and 1 Zn–O", "bonds_made": "2 In–O and 1 Zn–O"}, "formation_energy_eV": {"HSE06, relaxed": 0.64}}}, {"charge": "−2", "starting_structures": "48", "it_is": "an oxide ion", "its_anions": [{"atom": "O", "its_metals_(and_how_many_O_each_has)": "In at 2.09 Å (6 O), In at 2.11 Å (6 O), In at 2.19 Å (6 O), In at 2.33 Å (6 O)", "Bader_charge_e": -1.3}], "from_the_chosen_site_Å": 4.38, "film's_change": {"furthest_move": "O by 1.36 Å", "move_over_0.5_Å": "3 O and 1 Zn", "bonds_broken": "2 In–O and 1 Zn–O", "bonds_made": "2 In–O and 1 Zn–O"}, "atoms_within_3.5_Å_xyz": "O 0.00 0.00 0.00; In 0.38 1.35 -1.54; In 1.60 -0.76 1.15; In -2.17 0.16 0.26; In -0.05 -2.12 -0.97; O 0.12 -2.31 1.27; O 0.48 -0.67 -2.57; O -1.71 2.04 -0.63; O -2.21 -1.70 -0.82; O 2.16 -1.82 -0.71; O -1.73 1.25 2.07; O 1.65 0.78 2.71; O 1.02 3.16 -0.92; O 2.46 1.14 -2.16", "its_own_atoms'_wavenumbers_cm⁻¹": [584, 466, 321], "highest_filled_Kohn–Sham_level,_where_it's_over_the_valence_edge_and_lies_at_the_defect,_from_the_conduction_edge_eV": {"HISS": -2.33}, "formation_energy_eV": {"r²SCAN": -0.04, "HSE06": -0.14, "DD-PBE0": -0.71, "HISS": -1.22, "HSE06, relaxed": -0.25}, "of_which_the_images'_correction_in_r²SCAN_eV": 0.36, "to_add_for_a_free_energy_eV": {"against": "0.2 bar of O₂", "100 °C": 0.39}}], "between_the_charges'_forms_in_r²SCAN_Å": {"0 and −1": 6.0, "0 and −2": 5.2, "−1 and −2": 2.7}, "levels_from_the_conduction_edge_eV": {"(0/−2)": {"r²SCAN": -0.21, "HSE06": -0.29, "DD-PBE0": -0.58, "HISS": -0.68, "HSE06, relaxed": -0.33}, "(0/−1)": {"r²SCAN": 0.07, "HSE06": 0.27, "DD-PBE0": -0.01, "HISS": 0.08, "HSE06, relaxed": 0.22}, "(−1/−2)": {"r²SCAN": -0.5, "HSE06": -0.86, "DD-PBE0": -1.14, "HISS": -1.43, "HSE06, relaxed": -0.89}}, "those_levels_over_the_valence_edge_eV": {"(0/−2)": {"r²SCAN": 0.81, "HSE06": 1.74, "DD-PBE0": 2.08, "HISS": 2.25, "HSE06, relaxed": 1.79}, "(0/−1)": {"r²SCAN": 1.1, "HSE06": 2.3, "DD-PBE0": 2.65, "HISS": 3.01, "HSE06, relaxed": 2.34}, "(−1/−2)": {"r²SCAN": 0.53, "HSE06": 1.17, "DD-PBE0": 1.52, "HISS": 1.49, "HSE06, relaxed": 1.23}}, "correlation_energy_U,_the_second_electron's_level_less_the_first's_eV": {"r²SCAN": -0.56, "HSE06": -1.13, "DD-PBE0": -1.13, "HISS": -1.51, "HSE06, relaxed": -1.12}, "stablest_of_these_charges_at_the_conduction_edge,_before_any_hop": {"r²SCAN": "−2", "HSE06": "−2", "DD-PBE0": "−2", "HISS": "−2", "HSE06, relaxed": "−2"}, "those_methods_agree_on_it": true, "notes": ["At charge −2, this is the form into which it settled while its hops were searched, 0.07 eV under the first search's lowest in r²SCAN.", "At charge −1, r²SCAN's search also reached a form that is 0.11 eV lower, but isn't counted, as it traps its charge on other atoms."], "note_on_the_runs": "A run of rough relaxations has up to four, with the time of all and the steps of the longest.", "run_times": ["rough r²SCAN relaxations of a search, in our DFT code, 49 runs (174 to 175 atoms): 125 to 1,090 s each on 4 vCPUs (AMD EPYC, AMD EPYC 9755, Intel Xeon).", "relaxations with a learned potential, and not DFT, 2 runs (175 atoms): 7 to 9 s each on one shared H100.", "r²SCAN relaxation and single point, in our DFT code, 8 runs (174 to 175 atoms): 183 to 376 s each on 8 vCPUs (AMD EPYC, Intel Xeon).", "single points in HSE06, DD-PBE0, HISS, with the search for lower states, in our DFT code, 6 runs (174 to 175 atoms): 38 to 134 s each on one H100.", "HSE06 relaxation and single point, in our DFT code, 8 runs (174 to 175 atoms): 22 to 74 s each on one H100.", "r²SCAN force constants by finite differences, in our DFT code, 4 runs (174 to 175 atoms): 214 to 508 s each on 8 vCPUs (AMD EPYC, Intel Xeon).", "the molecule O₂ in each method, in our DFT code (2 atoms): 76 s on one H200.", "rough r²SCAN relaxations of a search, in our DFT code (174 atoms): 41 s on 8 vCPUs (AMD EPYC).", "single points in r²SCAN, HSE06, DD-PBE0, HISS, with the search for lower states, in our DFT code (174 atoms): 137 s on one H100.", "single points in HSE06, with the search for lower states, in our DFT code (174 atoms): 40 s on one H100."]}